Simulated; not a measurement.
{"formula": "Ba2BiSbSe5", "space_group": "Cmc2_1", "property": "band gap", "method": {"name": "HSE06, without phonons or spin–orbit coupling, but for the values that name the coupling", "program": "dft", "known_error": "In our tests on 27 semiconductors to which it gave under 1 eV, HSE06 missed the measured gap by 0.2 eV on average."}, "notes": ["HSE06's band edges were sought on its k-mesh, at points where the ground state's bands lie at or near their edges, and where its own levels pointed to a narrower gap. So a place that symmetry doesn't fix is usually taken from those bands, and is only rough.", "The change that spin–orbit coupling makes to the gap is from HSE06 made self-consistent with it.", "In our tests on 16 gaps under 4 eV, HSE06 with the coupling was 0.2 eV narrower than measured on average, and it can be 1 eV narrower in an ionic crystal.", "Coordinates of k are in the reciprocal axes of the conventional cell."], "caution": "Some of these results are doubtful; see the notes after them.", "structure": {"cell": {"a": 4.45, "b": 18.702, "c": 13.421}, "sites": [["Ba", "4a", 0, 0.105, 0], ["Ba", "4a", 0, 0.1347, 0.3717], ["Bi", "4a", 0, 0.2168, 0.6554], ["Sb", "4a", 0, 0.4586, 0.229], ["Se", "4a", 0, 0.0612, 0.6101], ["Se", "4a", 0, 0.2768, 0.014], ["Se", "4a", 0, 0.3252, 0.3067], ["Se", "4a", 0, 0.3669, 0.6845], ["Se", "4a", 0, 0.4914, 0.9186]], "relaxed_in": "r²SCAN+rVV10", "starting_structure": "a calculated one from the Alexandria database"}, "values": {"band_gap_eV": 0.24, "gap_type": "indirect", "valence_top_at": "zone-boundary point k = (0.5, 0.5, 0)", "conduction_bottom_at": "zone-boundary point k = (0, 1, 0)", "least_direct_gap_eV": 0.82, "least_direct_gap_at": "near k = (0.48, 0, 0)", "band_gap_with_spin_orbit_eV": 0.0}, "ground_state": {"method": "r²SCAN+rVV10", "program": "dft", "energy_above_hull_meV_per_atom": 49, "band_gap_eV": 0.0, "band_gap_with_spin_orbit_eV": 0.0, "magnetic_order": "none"}, "notes_on_the_results": {"notes": ["With the coupling, any gap is under 0.05 eV.", "The remaining notes are on the crystal's structure and ground state.", "The ground state's bands, in r²SCAN+rVV10, touch or overlap only slightly, and that functional can close a real gap.", "Spin–orbit coupling takes the ground state's density of states at the Fermi level from 0.02 to 0.10 per eV per atom."]}, "run_times": {"this_property": ["HSE06 single point with band energies, 6 runs (18 atoms): from 34 s (24 k-points, bands at 5 k-points) to 98 s (20 k-points, bands at 14 k-points) on 32 vCPUs (AMD EPYC), summing to 6.0 min.", "HSE06 single point with band energies, 4 runs (18 atoms, 10 k-points): from 39 s (bands at 6 k-points) to 1.7 min (bands at 9 k-points) on 16 vCPUs (AMD EPYC), summing to 5.3 min.", "HSE06+SOC single point with band energies (18 atoms, 20 k-points, bands at 2 k-points): 13 min on 8 vCPUs (AMD EPYC).", "Together these used 6.4 vCPU-hours."]}}